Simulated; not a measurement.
{"property": "adsorption energy", "adsorbate": "NH2", "adsorbate_name": "amino radical", "adsorbate_formula": "H2N", "surface": "bare NiO(100)", "series": ["Adsorption of NHx on bare NiO(100), changing the number of H", "Adsorption of the radicals CH3, NH2, OH and F on bare NiO(100), changing the element", "Adsorption of NH2 on bare oxides, changing the oxide"], "definition": "The energy of the slab with one adsorbate, less those of the relaxed clean slab and the free adsorbate, so that a negative one means binding. It has no zero-point, thermal or spin–orbit term.", "method": "Plane-wave PAW DFT, with a dipole correction and Gaussian smearing of 0.01 eV, extrapolated to none. r²SCAN+rVV10 relaxed the slabs at a cutoff of 570 eV with the Γ point. rev-vdW-DF2, RPBE-D3 and HSE06-D3 are self-consistent single points on those structures, at 510 eV. D3 is the dftd3 library's, with zero damping for RPBE and Becke–Johnson damping for HSE06. The free adsorbate is in a box, at Γ. The DFT code's cutoffs are the middle of a smooth edge, and its single points have its search for lower electronic states. Its runs with the adsorbate are spin-polarised, with a free moment.", "slab": "The slab was cut from the bulk crystal, with 3 planes, of which the lowest is held. Its (111) planes of Ni have opposed moments, and the lattice is cubic, at that state's relaxed volume. Its back is bare and relaxed. Its cell has 48 Ni and 48 O, and one adsorbate on one side, which is 0.73 per nm².", "search": "The learned potential PET-MAD with D3 and another learned potential proposed poses from 208 starts and 24 further moves. DFT took a few steps in 8 trials, and went on to relax 4. The search was for the whole molecule, and didn't look for its reactions, whose products may lie much lower. Starts were put in contact, so a barrier may lie between the gas and a structure here.", "known_errors": "Against 25 measured energies of small molecules on bare MgO, TiO₂ and ZnO, r²SCAN+rVV10 passed our check. It missed them by 0.12 eV on average (20% of their mean), always binding too strongly, and changes between like cases by 0.08 eV (23%). The other methods' errors in the energies were 9% in rev-vdW-DF2, 17% in RPBE-D3, 24% in HSE06-D3 and 19% in ωB97M-V. None of those adsorbates was a radical or a reactive fragment, so this case counts as unchecked. In 76 adsorptions of molecules on silicon and, less often, its oxide and nitride, mostly weak ones, the mean differences from our values corrected to CCSD(T) were 8% (0.05 eV) for r²SCAN+rVV10, 10% for rev-vdW-DF2, 12% for ωB97M-V, 15% for RPBE-D3 and 17% for HSE06-D3. In 70 random cases, two searches that were at least as thorough as this one differed by over 0.05 eV in five (by up to 1.2 eV, or about 50%), and in a sixth only one of them found a minimum with the molecule whole. So a lower structure is missed in a few per cent or more. In 25 cases, 1.3 to 2 times the area moved the energy by 0.02 eV on average (1%), and 0.19 at most. In 27 cases on nine crystalline faces, a slab half as thick again moved it by 0.01 eV on average (1%) and 0.08 at most, but on rutile TiO₂(110) the thickness moved it by up to 0.3 eV (12%).", "notes": ["No Hubbard U is applied to Ni."], "adsorption_energy_eV": {"r²SCAN+rVV10": -1.42, "rev-vdW-DF2": -1.84, "RPBE-D3": -1.63, "HSE06-D3": -0.95}, "agreement": "The 4 functionals agree on the sign. They span 0.89 eV, or 63% of r²SCAN+rVV10's value.", "in_r²SCAN+rVV10": {"geometry": {"about": "A bond here is a distance within 0.4 Å of the sum of two covalent radii, or 0.3 Å with H.", "binding": "Its N is bonded to 1 Ni of the surface.", "bonds_to_the_surface": {"adsorbate N (which had bonds to 2 H) to surface Ni (which had bonds to 5 O)": {"ang": [1.85], "bond_index_ICOBI": [0.74]}}, "height_of_its_lowest_N_over_the_outermost_Ni_and_O_ang": 2.04, "its_most_changed_bonds_free_and_adsorbed_ang": {"N–H": [[1.026, 1.015], [1.026, 1.016]]}, "angles_free_and_adsorbed_deg": {"at its bonded N": [[102.8], [110.1]]}, "largest_move_in_the_slab_but_for_H_ang": {"Ni": 0.21}, "shortest_distance_to_its_periodic_images_ang": 10.58}, "parts_of_the_energy_eV": {"straining_the_slab": 0.23, "straining_the_adsorbate": 0.04, "joining_the_two_in_those_shapes": -1.69}, "rVV10's_term_within_the_whole_eV": -0.13, "bader_charges_e": {"net_on_the_adsorbate's_atoms": -0.2, "at_its_closest_bonds_before_and_after": {"adsorbate N (which had bonds to 2 H)": [-0.67, -0.94], "surface Ni (which had bonds to 5 O)": [1.25, 1.37]}}, "dipole_of_the_free_adsorbate_debye": 1.77, "shift_of_the_vacuum_level_on_adsorption_eV": -0.29, "moments_muB": {"free_adsorbate": 1.0, "clean_slab": 0.0, "slab_with_the_adsorbate": 1.0, "of_which_on_the_adsorbate_by_hirshfeld": 0.66, "sum_of_the_slab's_atoms'_sizes_clean_and_covered": [77.9, 78.1]}, "vibrations": {"about": "Harmonic and unscaled. The slab is fixed but for atoms bonded to the adsorbate (unless 6.5 or more times as heavy as their partner), so some modes are partly the slab's. The zero-point change is with all of it fixed. The adsorbed list has only modes with over 12% of their kinetic energy on the adsorbate. Modes against the surface are rough, and those under 100 cm⁻¹ aren't listed.", "free_per_cm": [3455, 3361, 1531], "adsorbed_per_cm": [3570, 3452, 1519, 587, 560, 534, 218, 180, 153, 116, 101], "change_of_zero_point_energy_on_adsorption_eV": 0.14}, "other_relaxed_structures": [{"binding": "Its N is bonded to 2 Ni of the surface.", "closest_bonds": ["adsorbate N (which had bonds to 2 H) to surface Ni (which had bonds to 5 O), 2.05 Å", "adsorbate N (which had bonds to 2 H) to surface Ni (which had bonds to 5 O), 2.05 Å"], "energy_from_the_same_zero_eV": -1.23}], "structure": {"about": "In Å, from the slab's nearest atom, with z along the outward normal.", "cell_ang": [[11.737, 0.0, 0.0], [0.0, 11.737, 0.0], [0.0, 0.0, 21.0]], "adsorbate": ["N -0.07 0.07 1.84", "H 0.45 0.74 2.41", "H -0.69 -0.47 2.43"], "nearest_atoms_of_the_slab": ["Ni 0.00 0.00 0.00", "O 1.47 1.50 -0.19", "O -1.51 1.51 -0.24", "O -1.51 -1.48 -0.20", "O 1.46 -1.47 -0.23", "Ni -0.02 2.95 -0.22", "Ni -2.95 0.01 -0.22", "Ni 2.92 0.02 -0.22", "Ni -0.03 -2.92 -0.22", "O -0.01 0.02 -2.20"]}}, "orbital_levels_from_the_vacuum_eV": {"about": "A thin slab's edges differ from a thick crystal's, and may be those of either face. An empty level within 1.2 eV of the vacuum is left out.", "r²SCAN+rVV10": {"clean_slab_over_the_whole_zone": {"highest_filled": -4.78, "lowest_empty": -2.9}, "free_adsorbate": {"highest_filled": -7.51, "lowest_empty": -3.56}, "with_the_adsorbate_on_the_mesh": {"highest_filled": -4.46, "lowest_empty": -4.02, "shares_of_those_on_the_adsorbate": [0.0, 0.55]}}, "HSE06": {"clean_slab_over_the_whole_zone": {"highest_filled": -5.59, "lowest_empty": -2.0}, "free_adsorbate": {"highest_filled": -8.4, "lowest_empty": -3.23}, "with_the_adsorbate_on_the_mesh": {"highest_filled": -5.14, "lowest_empty": -3.66, "shares_of_those_on_the_adsorbate": [0.0, 0.67]}}}, "runs_below": "They are those on the slab with its adsorbate, and any that ran out of memory. The references' had like inputs, and are left out with their warnings. The first steps were stopped after six on purpose, which the DFT code can call a failure.", "run_times": ["relaxations with a learned potential, and not DFT (99 atoms): 8 s on one shared H100.", "search for poses with the learned potential PET-MAD-S 1.6.0 and D3 (99 atoms): 554 s on 16 vCPUs (AMD EPYC).", "r²SCAN+rVV10 first steps from several poses in the DFT code, 2 runs (99 atoms): 718 to 1,470 s each on 8 vCPUs (Intel Xeon).", "r²SCAN+rVV10 relaxation, 2 runs (99 atoms): 70 to 139 s each on 8 vCPUs (AMD EPYC).", "r²SCAN+rVV10 forces at displaced structures, for vibrations, in the DFT code (99 atoms): 973 s on 8 vCPUs (AMD EPYC).", "r²SCAN+rVV10 single point, 3 runs (99 atoms): 266 to 1,373 s each on 8 vCPUs (Intel Xeon).", "rev-vdW-DF2 and RPBE single points (99 atoms): 210 s on 8 vCPUs (AMD EPYC).", "HSE06 single point (99 atoms): 3,237 s on 8 vCPUs (Intel Xeon)."]}